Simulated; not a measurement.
{"material": "Zr₂Ni on CdS(0001)", "family": "metallic compounds on III–V and II–VI semiconductors", "design": {"semiconductor": "CdS", "face": "(0001)", "contact": "Zr2Ni"}, "name": "Zr₂Ni on CdS(0001)", "semiconductor": "CdS", "semiconductor_face": "(0001)", "contact": "Zr2Ni", "contact_structure": "relaxed from COD 1539772", "contact_space_group": "I4/mcm", "spin": "none, so any magnetic order is left out", "terminating_element": null, "segregated_element": null, "method": "Periodic cells of alternating semiconductor and contact, each with two interfaces and its own orientation of the contact, which takes the strain. The learned potential PET-MAD chose each cell's endings and arrangement. Our DFT code then relaxed all but the semiconductor's middle in r²SCAN (PAW, 480 eV). A barrier joins r²SCAN's Fermi level to the bulk's HSE06 band edges through the electrostatic potential in that middle, with spin–orbit coupling in the valence edge. It is the named face's, and the interface energy is the mean of that face's and the opposite one's. The interface energy is against the bulk semiconductor and the strained contact, whose strain energy is the learned potential's, at the chemical potentials given, and against the pure element for any added atoms. A relaxation has settled once its forces are under 0.12 eV/Å and the next step promises under 0.03 eV, or once they are under 0.35 eV/Å and two steps have gained under 0.03 eV.", "check_against_measurements": {"summary": "This method failed its comparison with measurements on such contacts. Against 47 published barriers of cleanly laid contacts on III–V crystals, nearly all pure metals and two on an antimony-covered face, it was 0.30 eV off (root mean square), and 0.19 eV too low on average. The difference between two contacts on one crystal was 0.22 eV off, which is worse than the 0.17 eV of predicting none, though the difference between two semiconductors under one metal did beat that. These compounds, the ordered alloys and interface energies are unchecked. So these values are this method's, and aren't known to be a real contact's.", "properties": {}}, "notes": ["on this polar face the barrier is rough, as the potential's slope in the semiconductor's middle is followed in a straight line to the face", "every interface is clean and at 0 K; the search lets the outer 3 to 4 Å of each crystal mix, which for a reactive metal can take up most or all of the contact, as that may be only 11 Å thick", "the search is short and can miss the lowest arrangement, and the barriers have no image lowering or band bending", "the k-mesh is shifted to leave out the zone's centre, so states at a band's very edge aren't sampled; a negative barrier means that the Fermi level lies in the band, and its size is rough", "VASP supplied the band edges' small steps from the k-mesh to the true extrema, and the spin–orbit shift", "the search could add or remove outer atoms, so the element that meets the contact needn't be the one that usually ends this face", "the comparison with measurements above has no II–VI crystal; in a separate one, electron barriers on ZnS, ZnTe and CdTe were nearly 0.4 eV too low"], "caution": "Some of these results are doubtful; see the notes after them.", "electron_barrier_eV": -0.33, "hole_barrier_eV": 2.5, "hse06_band_gap_eV": 2.16, "interface_energy_J_per_m2": -1.17, "values_are": "means over the cells", "cells_without_a_result": 0, "barrier_standard_error_eV": 0.1, "barrier_standard_error_is": "from these cells' scatter", "chemical_potentials_against_the_elements_eV": {"Cd": -0.81, "S": -0.81, "Zr": -0.23, "Ni": -0.47}, "cells": [{"contact_face": "(211)", "contact_strains_percent": [4.8, -0.5], "area_angstrom2": 90.4, "formula": "Cd42Ni21S51Zr44", "electron_barrier_eV": -0.15, "hole_barrier_eV": 2.31, "interface_energy_J_per_m2": -1.19, "rough_electron_barrier_at_the_opposite_face_eV": 0.61, "depth_of_the_deepest_atom_whose_bonding_differs_from_the_bulks_angstrom": 4.3, "k_mesh": [4, 4, 1], "largest_force_eV_per_angstrom": 0.119, "relaxation_settled": true, "thickest_mixed_layer_angstrom": 2.4, "contact_atoms": 65, "contact_atoms_over_3.6_angstrom_from_the_semiconductors": 30, "structure_from_the_learned_potential": {"lattice_angstrom": [[-4.17, -7.223, 0.0], [8.341, -7.223, 0.0], [2.872, -4.929, 39.173]], "species": ["Zr", "Zr", "Zr", "Zr", "Zr", "Ni", "Zr", "Ni", "S", "Ni", "S", "S", "Ni", "S", "Ni", "Zr", "Zr", "Zr", "Zr", "Zr", "Zr", "Cd", "S", "S", "S", "Cd", "Cd", "Cd", "Cd", "Cd", "S", "S", "S", "S", "S", "S", "Cd", "Cd", "Cd", "Cd", "Cd", "Cd", "S", "S", "S", "S", "S", "S", "Cd", "Cd", "Cd", "Cd", "Cd", "Cd", "S", "S", "S", "S", "S", "S", "Cd", "Cd", "Cd", "Cd", "Cd", "Cd", "S", "S", "S", "S", "S", "S", "Cd", "Cd", "Cd", "Cd", "Cd", "Cd", "S", "S", "S", "S", "S", "S", "Cd", "Cd", "Cd", "Cd", "Cd", "Cd", "S", "S", "S", "S", "S", "Cd", "Cd", "Cd", "S", "Cd", "Cd", "Cd", "S", "S", "S", "Zr", "S", "S", "Zr", "Zr", "Zr", "Zr", "Ni", "Zr", "S", "Ni", "S", "S", "Ni", "Ni", "Zr", "Zr", "Zr", "Zr", "Zr", "Zr", "Zr", "Zr", "Ni", "Ni", "Ni", "Ni", "Zr", "Zr", "Zr", "Zr", "Zr", "Zr", "Zr", "Zr", "Ni", "Ni", "Ni", "Ni", "Zr", "Zr", "Zr", "Zr", "Zr", "Zr", "Zr", "Zr", "Ni", "Ni", "Ni", "Ni", "Zr", "Zr"], "cartesian_positions_angstrom": [[6.14, -6.164, -16.714], [1.974, -2.496, -16.466], [0.651, -8.4, -16.406], [4.739, -11.938, -16.315], [3.874, -8.556, -16.252], [0.47, -0.344, -16.077], [-0.2, -5.18, -15.897], [4.23, -3.917, -15.77], [4.302, -6.065, -14.878], [-1.436, -7.434, -14.784], [-1.874, -3.659, -14.675], [3.557, -13.69, -14.626], [1.929, -4.035, -14.366], [2.201, -9.104, -14.271], [5.86, -7.497, -14.271], [2.186, -11.629, -14.116], [0.055, -1.86, -13.89], [2.106, -6.67, -13.774], [-0.421, -9.473, -13.591], [4.664, -9.614, -13.447], [-2.846, -5.66, -13.319], [0.012, -4.995, -12.71], [-2.245, -8.007, -12.536], [6.459, -8.399, -12.225], [3.755, -11.491, -11.995], [2.577, -4.357, -11.622], [3.809, -7.134, -11.327], [0.585, -7.505, -11.265], [1.162, -10.553, -11.192], [-1.775, -4.006, -10.931], [2.071, -3.65, -9.122], [-4.105, -7.192, -9.1], [0.004, -7.245, -8.839], [2.028, -10.811, -8.837], [4.214, -7.205, -8.838], [6.234, -10.766, -8.588], [-2.185, -8.431, -8.098], [4.114, -12.164, -8.06], [6.431, -8.249, -8.05], [0.071, -4.816, -8.038], [4.084, -4.774, -8.022], [2.123, -8.413, -8.01], [4.17, -4.816, -5.5], [-2.085, -8.427, -5.5], [4.17, -12.039, -5.5], [2.085, -8.427, -5.5], [0.0, -4.816, -5.5], [6.256, -8.427, -5.5], [2.085, -10.835, -4.666], [0.0, -7.223, -4.666], [6.256, -10.835, -4.666], [4.17, -7.223, -4.666], [2.085, -3.612, -4.666], [0.0, 0.0, -4.666], [2.085, -10.835, -2.112], [0.0, -7.223, -2.112], [6.256, -10.835, -2.112], [4.17, -7.223, -2.112], [2.085, -3.612, -2.112], [0.0, 0.0, -2.112], [4.17, -4.816, -1.277], [-2.085, -8.427, -1.277], [4.17, -12.039, -1.277], [2.085, -8.427, -1.277], [0.0, -4.816, -1.277], [6.256, -8.427, -1.277], [4.17, -4.816, 1.277], [-2.085, -8.427, 1.277], [4.17, -12.039, 1.277], [2.085, -8.427, 1.277], [0.0, -4.816, 1.277], [6.256, -8.427, 1.277], [2.085, -10.835, 2.112], [0.0, -7.223, 2.112], [6.256, -10.835, 2.112], [4.17, -7.223, 2.112], [2.085, -3.612, 2.112], [0.0, 0.0, 2.112], [2.085, -10.835, 4.666], [0.0, -7.223, 4.666], [6.256, -10.835, 4.666], [4.17, -7.223, 4.666], [2.085, -3.612, 4.666], [0.0, 0.0, 4.666], [4.17, -4.816, 5.5], [-2.085, -8.427, 5.5], [4.17, -12.039, 5.5], [2.085, -8.427, 5.5], [0.0, -4.816, 5.5], [6.256, -8.427, 5.5], [4.236, -11.892, 8.009], [-0.057, -4.894, 8.018], [-2.101, -8.511, 8.034], [4.045, -5.156, 8.031], [2.213, -8.588, 8.118], [2.12, -3.74, 8.392], [4.227, -14.33, 8.492], [6.334, -10.65, 8.562], [6.141, -8.181, 8.32], [0.057, -7.392, 8.6], [1.87, -11.013, 8.619], [3.275, -7.552, 10.38], [1.99, -12.398, 10.897], [0.669, -7.079, 11.03], [-3.736, -6.936, 11.057], [6.327, -7.833, 11.132], [-0.966, -3.061, 11.107], [2.64, -3.439, 12.025], [0.137, -4.915, 12.517], [4.411, -5.506, 12.63], [0.76, -1.672, 12.589], [3.786, -12.43, 12.808], [4.382, -8.232, 12.861], [0.016, -8.753, 12.949], [2.729, -9.886, 13.002], [6.475, -9.888, 13.129], [-1.535, -6.719, 13.264], [2.175, -6.289, 13.667], [-2.185, -4.9, 14.404], [2.051, -8.473, 14.607], [6.532, -7.427, 14.549], [2.442, -3.768, 14.733], [4.568, -10.004, 14.977], [1.587, -11.233, 15.053], [-2.655, -7.663, 15.3], [0.235, -6.436, 15.328], [-0.47, -3.004, 15.41], [3.757, -6.557, 15.716], [3.921, -12.656, 15.618], [-0.175, -9.072, 15.734], [1.745, -2.437, 17.036], [5.94, -6.003, 16.998], [2.051, -8.57, 17.306], [-2.127, -4.963, 17.188], [1.326, -5.091, 17.683], [5.505, -8.744, 17.628], [4.112, -3.863, 17.651], [-0.128, -0.263, 17.69], [-0.852, -7.656, 18.102], [3.354, -11.281, 17.998], [-0.503, -2.974, 18.23], [3.69, -6.621, 18.327], [5.565, -10.739, 19.482], [1.421, -7.183, 19.611], [1.736, -2.43, 19.799], [5.948, -6.083, 19.756], [-3.228, -6.228, 20.164], [0.995, -9.892, 20.268], [-0.446, -5.036, 20.104], [3.752, -8.676, 20.183], [7.192, -8.777, 20.56], [3.02, -5.176, 20.496], [3.35, -11.317, 20.812], [-0.829, -7.763, 20.878], [1.208, -11.925, 22.0], [-3.104, -8.397, 22.115], [5.539, -10.754, 22.176], [1.381, -7.184, 22.289]]}, "structure_relaxed_in_r2scan": {"lattice_angstrom": [[-4.17, -7.223, 0.0], [8.341, -7.223, 0.0], [2.849, -4.957, 39.118]], "species": ["Zr", "Zr", "Zr", "Zr", "Zr", "Ni", "Zr", "Ni", "S", "Ni", "S", "S", "Ni", "S", "Ni", "Zr", "Zr", "Zr", "Zr", "Zr", "Zr", "Cd", "S", "S", "S", "Cd", "Cd", "Cd", "Cd", "Cd", "S", "S", "S", "S", "S", "S", "Cd", "Cd", "Cd", "Cd", "Cd", "Cd", "S", "S", "S", "S", "S", "S", "Cd", "Cd", "Cd", "Cd", "Cd", "Cd", "S", "S", "S", "S", "S", "S", "Cd", "Cd", "Cd", "Cd", "Cd", "Cd", "S", "S", "S", "S", "S", "S", "Cd", "Cd", "Cd", "Cd", "Cd", "Cd", "S", "S", "S", "S", "S", "S", "Cd", "Cd", "Cd", "Cd", "Cd", "Cd", "S", "S", "S", "S", "S", "Cd", "Cd", "Cd", "S", "Cd", "Cd", "Cd", "S", "S", "S", "Zr", "S", "S", "Zr", "Zr", "Zr", "Zr", "Ni", "Zr", "S", "Ni", "S", "S", "Ni", "Ni", "Zr", "Zr", "Zr", "Zr", "Zr", "Zr", "Zr", "Zr", "Ni", "Ni", "Ni", "Ni", "Zr", "Zr", "Zr", "Zr", "Zr", "Zr", "Zr", "Zr", "Ni", "Ni", "Ni", "Ni", "Zr", "Zr", "Zr", "Zr", "Zr", "Zr", "Zr", "Zr", "Ni", "Ni", "Ni", "Ni", "Zr", "Zr"], "cartesian_positions_angstrom": [[6.145, -6.165, -16.744], [1.964, -2.49, -16.452], [0.649, -8.404, -16.41], [4.737, -11.963, -16.347], [3.851, -8.514, -16.27], [0.466, -0.371, -16.108], [-0.231, -5.221, -15.863], [4.251, -3.923, -15.754], [4.32, -6.017, -14.852], [-1.485, -7.477, -14.801], [-1.888, -3.688, -14.704], [3.585, -13.687, -14.688], [1.898, -4.025, -14.348], [2.176, -9.144, -14.286], [5.906, -7.506, -14.376], [2.217, -11.661, -14.101], [0.064, -1.887, -13.888], [2.103, -6.701, -13.823], [-0.433, -9.471, -13.615], [4.682, -9.59, -13.506], [-2.862, -5.631, -13.317], [0.03, -5.013, -12.681], [-2.245, -7.971, -12.56], [6.463, -8.341, -12.271], [3.741, -11.461, -12.0], [2.626, -4.433, -11.623], [3.797, -7.283, -11.364], [0.588, -7.534, -11.268], [1.161, -10.513, -11.199], [-1.816, -3.912, -10.981], [2.078, -3.638, -9.112], [-4.114, -7.198, -9.089], [0.006, -7.24, -8.819], [2.039, -10.825, -8.825], [4.202, -7.199, -8.847], [6.241, -10.765, -8.588], [-2.172, -8.436, -8.118], [4.127, -12.158, -8.074], [6.404, -8.256, -8.067], [0.072, -4.812, -8.053], [4.088, -4.775, -8.032], [2.125, -8.422, -8.018], [4.17, -4.816, -5.5], [-2.085, -8.427, -5.5], [4.17, -12.039, -5.5], [2.085, -8.427, -5.5], [0.0, -4.816, -5.5], [6.256, -8.427, -5.5], [2.085, -10.835, -4.666], [0.0, -7.223, -4.666], [6.256, -10.835, -4.666], [4.17, -7.223, -4.666], [2.085, -3.612, -4.666], [0.0, 0.0, -4.666], [2.085, -10.835, -2.112], [0.0, -7.223, -2.112], [6.256, -10.835, -2.112], [4.17, -7.223, -2.112], [2.085, -3.612, -2.112], [0.0, 0.0, -2.112], [4.17, -4.816, -1.277], [-2.085, -8.427, -1.277], [4.17, -12.039, -1.277], [2.085, -8.427, -1.277], [0.0, -4.816, -1.277], [6.256, -8.427, -1.277], [4.17, -4.816, 1.277], [-2.085, -8.427, 1.277], [4.17, -12.039, 1.277], [2.085, -8.427, 1.277], [0.0, -4.816, 1.277], [6.256, -8.427, 1.277], [2.085, -10.835, 2.112], [0.0, -7.223, 2.112], [6.256, -10.835, 2.112], [4.17, -7.223, 2.112], [2.085, -3.612, 2.112], [0.0, 0.0, 2.112], [2.085, -10.835, 4.666], [0.0, -7.223, 4.666], [6.256, -10.835, 4.666], [4.17, -7.223, 4.666], [2.085, -3.612, 4.666], [0.0, 0.0, 4.666], [4.17, -4.816, 5.5], [-2.085, -8.427, 5.5], [4.17, -12.039, 5.5], [2.085, -8.427, 5.5], [0.0, -4.816, 5.5], [6.256, -8.427, 5.5], [4.24, -11.902, 8.001], [-0.041, -4.908, 8.008], [-2.101, -8.518, 8.021], [4.053, -5.164, 8.019], [2.193, -8.592, 8.109], [2.134, -3.746, 8.44], [4.183, -14.352, 8.497], [6.351, -10.66, 8.62], [6.124, -8.212, 8.231], [0.045, -7.39, 8.661], [1.879, -11.023, 8.656], [3.294, -7.58, 10.418], [1.995, -12.388, 10.919], [0.695, -7.089, 11.073], [-3.711, -6.935, 11.018], [6.336, -7.807, 11.253], [-0.959, -3.054, 11.111], [2.658, -3.39, 11.98], [0.046, -4.921, 12.559], [4.473, -5.559, 12.706], [0.775, -1.629, 12.653], [3.772, -12.476, 12.846], [4.348, -8.211, 12.873], [-0.011, -8.777, 12.988], [2.731, -9.889, 13.046], [6.512, -9.843, 13.15], [-1.598, -6.766, 13.237], [2.164, -6.193, 13.678], [-2.121, -4.893, 14.4], [2.068, -8.458, 14.62], [6.552, -7.418, 14.568], [2.436, -3.74, 14.768], [4.616, -10.01, 14.974], [1.614, -11.231, 15.096], [-2.63, -7.621, 15.341], [0.262, -6.418, 15.357], [-0.469, -3.008, 15.438], [3.729, -6.557, 15.724], [3.941, -12.647, 15.636], [-0.182, -9.065, 15.739], [1.752, -2.427, 17.049], [5.929, -6.006, 16.991], [2.074, -8.572, 17.291], [-2.13, -4.956, 17.187], [1.342, -5.102, 17.667], [5.497, -8.757, 17.653], [4.102, -3.839, 17.638], [-0.139, -0.256, 17.699], [-0.847, -7.654, 18.134], [3.339, -11.272, 17.999], [-0.513, -2.981, 18.201], [3.689, -6.632, 18.322], [5.549, -10.749, 19.484], [1.404, -7.178, 19.608], [1.729, -2.42, 19.746], [5.937, -6.087, 19.695], [-3.247, -6.218, 20.132], [0.979, -9.917, 20.203], [-0.478, -5.002, 20.045], [3.725, -8.671, 20.166], [7.173, -8.74, 20.572], [3.012, -5.163, 20.437], [3.334, -11.342, 20.788], [-0.854, -7.764, 20.844], [1.202, -11.956, 21.96], [-3.11, -8.41, 22.102], [5.489, -10.722, 22.162], [1.333, -7.191, 22.27]]}}, {"contact_face": "(110)", "contact_strains_percent": [5.2, 4.4], "area_angstrom2": 105.4, "formula": "Cd49Ni24S60Zr57", "electron_barrier_eV": -0.49, "hole_barrier_eV": 2.66, "interface_energy_J_per_m2": -1.25, "rough_electron_barrier_at_the_opposite_face_eV": 0.52, "depth_of_the_deepest_atom_whose_bonding_differs_from_the_bulks_angstrom": 4.0, "k_mesh": [4, 4, 1], "largest_force_eV_per_angstrom": 0.085, "relaxation_settled": true, "thickest_mixed_layer_angstrom": 3.5, "contact_atoms": 81, "contact_atoms_over_3.6_angstrom_from_the_semiconductors": 47, "structure_from_the_learned_potential": {"lattice_angstrom": [[-2.085, 10.835, 0.0], [-8.341, -7.223, 0.0], [1.545, 4.558, 40.538]], "species": ["Zr", "Zr", "Zr", "Zr", "Ni", "Ni", "Ni", "Ni", "Ni", "Ni", "Ni", "Ni", "Zr", "Zr", "Zr", "Zr", "S", "S", "S", "Cd", "Zr", "Zr", "Zr", "Zr", "Zr", "Zr", "S", "S", "S", "S", "Cd", "S", "S", "Zr", "Cd", "Cd", "Cd", "Cd", "Cd", "S", "S", "S", "S", "S", "S", "S", "Cd", "Cd", "Cd", "Cd", "Cd", "Cd", "Cd", "S", "S", "S", "S", "S", "S", "S", "Cd", "Cd", "Cd", "Cd", "Cd", "Cd", "Cd", "S", "S", "S", "S", "S", "S", "S", "Cd", "Cd", "Cd", "Cd", "Cd", "Cd", "Cd", "S", "S", "S", "S", "S", "S", "S", "Cd", "Cd", "Cd", "Cd", "Cd", "Cd", "Cd", "S", "S", "S", "S", "S", "S", "S", "Cd", "Cd", "Cd", "Cd", "Cd", "Cd", "Cd", "S", "S", "S", "S", "S", "S", "S", "Cd", "Cd", "Cd", "Cd", "Cd", "Cd", "Cd", "S", "S", "S", "Zr", "S", "S", "S", "Zr", "S", "S", "S", "Zr", "Zr", "Zr", "Zr", "Zr", "Zr", "Zr", "Zr", "Zr", "Zr", "Zr", "Zr", "Ni", "Ni", "Ni", "Ni", "Ni", "Ni", "Ni", "Ni", "Zr", "Zr", "Zr", "Zr", "Zr", "Zr", "Zr", "Zr", "Zr", "Zr", "Zr", "Zr", "Zr", "Zr", "Zr", "Zr", "Ni", "Ni", "Ni", "Ni", "Ni", "Ni", "Ni", "Ni", "Zr", "Zr", "Zr", "Zr", "Zr", "Zr", "Zr", "Zr", "Zr", "Zr", "Zr", "Zr"], "cartesian_positions_angstrom": [[-2.403, 8.858, -17.287], [-5.391, -0.322, -17.278], [-6.548, 5.182, -17.199], [-1.36, 3.423, -17.04], [-0.724, 0.592, -16.335], [-4.083, 4.166, -16.278], [-2.801, -1.28, -16.33], [-4.838, -3.003, -16.282], [-1.68, 6.096, -16.263], [-5.954, 2.436, -16.281], [-8.006, 0.585, -16.236], [-7.026, -4.797, -16.16], [-3.225, 1.405, -15.792], [-7.373, -2.205, -15.738], [-4.301, 6.868, -15.49], [-8.571, 3.313, -15.491], [-1.569, 8.031, -15.101], [-6.16, 0.655, -15.0], [-5.991, 4.292, -14.814], [-2.443, 4.431, -14.257], [-4.463, -1.128, -14.162], [-0.411, 2.146, -14.139], [-5.368, -4.445, -14.091], [-3.243, 9.645, -13.942], [-4.928, 2.304, -13.432], [-9.0, -0.685, -13.343], [-6.693, -2.217, -13.282], [-2.709, 0.794, -13.305], [-9.513, 3.843, -13.223], [-5.192, 7.722, -13.155], [-7.624, 1.94, -12.091], [-2.017, 8.336, -11.9], [-4.149, 4.112, -11.852], [-3.653, 6.524, -11.57], [-1.285, 3.997, -11.542], [-7.041, -4.492, -11.358], [-6.758, 4.702, -11.345], [-5.003, 0.328, -11.194], [-8.365, -0.704, -10.606], [-4.16, 7.139, -9.144], [0.008, 0.045, -9.126], [-2.045, 3.589, -8.99], [-6.311, -3.627, -8.973], [-6.305, 3.648, -8.941], [-4.145, -0.012, -8.837], [-8.314, 0.047, -8.326], [-1.925, -1.156, -8.104], [-4.173, 2.473, -8.084], [-6.324, 6.026, -8.041], [-8.451, 2.62, -8.032], [-8.381, -4.91, -8.03], [-2.135, 5.902, -7.998], [-6.154, -1.302, -7.99], [-8.341, -4.816, -5.5], [-2.085, 6.019, -5.5], [-6.256, -1.204, -5.5], [-8.341, 2.408, -5.5], [-2.085, -1.204, -5.5], [-4.17, 2.408, -5.5], [-6.256, 6.019, -5.5], [-6.256, -3.612, -4.666], [-8.341, 0.0, -4.666], [-4.17, 0.0, -4.666], [-6.256, 3.612, -4.666], [0.0, 0.0, -4.666], [-2.085, 3.612, -4.666], [-4.17, 7.223, -4.666], [-6.256, -3.612, -2.112], [-8.341, 0.0, -2.112], [-4.17, 0.0, -2.112], [-6.256, 3.612, -2.112], [0.0, 0.0, -2.112], [-2.085, 3.612, -2.112], [-4.17, 7.223, -2.112], [-8.341, -4.816, -1.277], [-2.085, 6.019, -1.277], [-6.256, -1.204, -1.277], [-8.341, 2.408, -1.277], [-2.085, -1.204, -1.277], [-4.17, 2.408, -1.277], [-6.256, 6.019, -1.277], [-8.341, -4.816, 1.277], [-2.085, 6.019, 1.277], [-6.256, -1.204, 1.277], [-8.341, 2.408, 1.277], [-2.085, -1.204, 1.277], [-4.17, 2.408, 1.277], [-6.256, 6.019, 1.277], [-6.256, -3.612, 2.112], [-8.341, 0.0, 2.112], [-4.17, 0.0, 2.112], [-6.256, 3.612, 2.112], [0.0, 0.0, 2.112], [-2.085, 3.612, 2.112], [-4.17, 7.223, 2.112], [-6.256, -3.612, 4.666], [-8.341, 0.0, 4.666], [-4.17, 0.0, 4.666], [-6.256, 3.612, 4.666], [0.0, 0.0, 4.666], [-2.085, 3.612, 4.666], [-4.17, 7.223, 4.666], [-8.341, -4.816, 5.5], [-2.085, 6.019, 5.5], [-6.256, -1.204, 5.5], [-8.341, 2.408, 5.5], [-2.085, -1.204, 5.5], [-4.17, 2.408, 5.5], [-6.256, 6.019, 5.5], [-6.309, 5.95, 7.98], [-8.292, -4.761, 8.012], [-8.364, 2.28, 8.041], [-1.914, 6.013, 8.058], [-6.426, -0.978, 8.137], [-4.216, 2.445, 8.21], [-2.183, -1.311, 8.257], [-4.293, 0.032, 8.968], [-6.205, -3.43, 8.555], [-10.352, 3.615, 8.589], [-4.129, 6.929, 8.621], [-2.09, 3.626, 8.871], [-6.39, 3.598, 8.951], [-8.476, 0.098, 9.478], [-7.707, 4.198, 11.123], [-0.784, 0.711, 10.977], [-5.298, -3.099, 10.995], [-2.112, -1.694, 11.066], [-1.094, 3.864, 11.239], [-4.241, 6.552, 11.196], [-1.74, 8.534, 11.264], [-7.216, -4.712, 11.597], [-3.831, -0.085, 11.877], [-7.413, -0.14, 12.278], [-4.465, 3.32, 12.339], [-2.121, 1.913, 12.824], [-6.034, 6.594, 13.008], [-10.142, 3.174, 13.043], [-5.84, -1.898, 13.132], [-2.839, 7.294, 13.253], [-8.923, -2.241, 13.403], [-6.99, 3.722, 13.469], [-5.251, 1.209, 13.48], [-2.823, -1.2, 14.215], [-8.143, 0.77, 14.64], [-7.049, -4.685, 14.561], [-3.929, 4.218, 14.649], [-1.413, 3.352, 15.239], [-5.46, -0.338, 15.446], [-2.356, 8.867, 15.275], [-6.467, 5.251, 15.387], [-7.425, -2.009, 15.441], [-3.42, 1.529, 15.33], [-8.722, 3.412, 15.367], [-4.429, 6.953, 15.254], [-1.801, 6.112, 16.105], [-6.038, 2.474, 16.229], [-0.896, 0.708, 15.842], [-4.83, -2.963, 15.964], [-8.104, -3.542, 17.52], [-3.878, 0.052, 17.52], [-9.133, 1.86, 17.592], [-4.911, 5.481, 17.577], [-2.892, 3.091, 17.566], [-7.079, -0.473, 17.617], [-3.914, 8.52, 17.469], [-8.093, 4.912, 17.539], [-0.787, 0.672, 18.956], [-4.951, -2.923, 18.994], [-1.821, 6.11, 19.036], [-6.023, 2.481, 19.098], [-3.371, 1.562, 19.734], [-7.532, -2.04, 19.747], [-4.448, 7.019, 19.737], [-8.643, 3.396, 19.768], [-1.298, 3.351, 19.724], [-5.468, -0.244, 19.76], [-2.366, 8.831, 19.75], [-6.528, 5.217, 19.75], [-3.905, 4.285, 20.402], [-8.098, 0.686, 20.51], [-2.862, -1.132, 20.385], [-7.037, -4.743, 20.355], [-1.79, 1.823, 21.976], [-5.97, -1.721, 22.02], [-2.869, 7.269, 21.933], [-7.014, 3.667, 21.964], [-4.942, 1.284, 21.932], [-9.132, -2.328, 21.892], [-6.017, 6.721, 21.965], [-10.18, 3.062, 22.022]]}, "structure_relaxed_in_r2scan": {"lattice_angstrom": [[-2.085, 10.835, 0.0], [-8.341, -7.223, 0.0], [1.559, 4.504, 40.461]], "species": ["Zr", "Zr", "Zr", "Zr", "Ni", "Ni", "Ni", "Ni", "Ni", "Ni", "Ni", "Ni", "Zr", "Zr", "Zr", "Zr", "S", "S", "S", "Cd", "Zr", "Zr", "Zr", "Zr", "Zr", "Zr", "S", "S", "S", "S", "Cd", "S", "S", "Zr", "Cd", "Cd", "Cd", "Cd", "Cd", "S", "S", "S", "S", "S", "S", "S", "Cd", "Cd", "Cd", "Cd", "Cd", "Cd", "Cd", "S", "S", "S", "S", "S", "S", "S", "Cd", "Cd", "Cd", "Cd", "Cd", "Cd", "Cd", "S", "S", "S", "S", "S", "S", "S", "Cd", "Cd", "Cd", "Cd", "Cd", "Cd", "Cd", "S", "S", "S", "S", "S", "S", "S", "Cd", "Cd", "Cd", "Cd", "Cd", "Cd", "Cd", "S", "S", "S", "S", "S", "S", "S", "Cd", "Cd", "Cd", "Cd", "Cd", "Cd", "Cd", "S", "S", "S", "S", "S", "S", "S", "Cd", "Cd", "Cd", "Cd", "Cd", "Cd", "Cd", "S", "S", "S", "Zr", "S", "S", "S", "Zr", "S", "S", "S", "Zr", "Zr", "Zr", "Zr", "Zr", "Zr", "Zr", "Zr", "Zr", "Zr", "Zr", "Zr", "Ni", "Ni", "Ni", "Ni", "Ni", "Ni", "Ni", "Ni", "Zr", "Zr", "Zr", "Zr", "Zr", "Zr", "Zr", "Zr", "Zr", "Zr", "Zr", "Zr", "Zr", "Zr", "Zr", "Zr", "Ni", "Ni", "Ni", "Ni", "Ni", "Ni", "Ni", "Ni", "Zr", "Zr", "Zr", "Zr", "Zr", "Zr", "Zr", "Zr", "Zr", "Zr", "Zr", "Zr"], "cartesian_positions_angstrom": [[-2.396, 8.914, -17.35], [-5.38, -0.169, -17.252], [-6.526, 5.173, -17.239], [-1.296, 3.488, -17.087], [-0.63, 0.6, -16.357], [-4.094, 4.141, -16.246], [-2.771, -1.262, -16.319], [-4.834, -2.961, -16.297], [-1.628, 6.118, -16.321], [-6.006, 2.412, -16.247], [-8.053, 0.667, -16.28], [-6.992, -4.734, -16.166], [-3.061, 1.433, -15.83], [-7.321, -2.121, -15.716], [-4.273, 6.858, -15.505], [-8.587, 3.391, -15.531], [-1.668, 8.031, -15.166], [-6.307, 0.594, -14.924], [-5.968, 4.358, -14.828], [-2.396, 4.445, -14.31], [-4.451, -1.072, -14.19], [-0.317, 2.168, -14.164], [-5.327, -4.378, -14.145], [-3.204, 9.615, -13.901], [-4.86, 2.306, -13.584], [-9.073, -0.608, -13.328], [-6.655, -2.197, -13.256], [-2.624, 0.796, -13.339], [-9.46, 3.807, -13.212], [-5.182, 7.742, -13.207], [-7.478, 1.807, -12.075], [-2.108, 8.32, -11.858], [-4.155, 3.992, -11.818], [-3.69, 6.437, -11.652], [-1.3, 4.058, -11.518], [-7.098, -4.508, -11.355], [-6.748, 4.73, -11.409], [-4.926, 0.273, -11.28], [-8.279, -0.652, -10.625], [-4.18, 7.116, -9.176], [-0.025, 0.034, -9.103], [-2.063, 3.572, -8.93], [-6.3, -3.658, -8.942], [-6.331, 3.596, -8.97], [-4.176, -0.04, -8.879], [-8.348, 0.03, -8.289], [-1.963, -1.208, -8.143], [-4.2, 2.438, -8.108], [-6.301, 5.978, -8.073], [-8.469, 2.594, -8.047], [-8.382, -4.91, -8.035], [-2.172, 5.909, -8.023], [-6.187, -1.314, -8.004], [-8.341, -4.816, -5.5], [-2.085, 6.019, -5.5], [-6.256, -1.204, -5.5], [-8.341, 2.408, -5.5], [-2.085, -1.204, -5.5], [-4.17, 2.408, -5.5], [-6.256, 6.019, -5.5], [-6.256, -3.612, -4.666], [-8.341, 0.0, -4.666], [-4.17, 0.0, -4.666], [-6.256, 3.612, -4.666], [0.0, 0.0, -4.666], [-2.085, 3.612, -4.666], [-4.17, 7.223, -4.666], [-6.256, -3.612, -2.112], [-8.341, 0.0, -2.112], [-4.17, 0.0, -2.112], [-6.256, 3.612, -2.112], [0.0, 0.0, -2.112], [-2.085, 3.612, -2.112], [-4.17, 7.223, -2.112], [-8.341, -4.816, -1.277], [-2.085, 6.019, -1.277], [-6.256, -1.204, -1.277], [-8.341, 2.408, -1.277], [-2.085, -1.204, -1.277], [-4.17, 2.408, -1.277], [-6.256, 6.019, -1.277], [-8.341, -4.816, 1.277], [-2.085, 6.019, 1.277], [-6.256, -1.204, 1.277], [-8.341, 2.408, 1.277], [-2.085, -1.204, 1.277], [-4.17, 2.408, 1.277], [-6.256, 6.019, 1.277], [-6.256, -3.612, 2.112], [-8.341, 0.0, 2.112], [-4.17, 0.0, 2.112], [-6.256, 3.612, 2.112], [0.0, 0.0, 2.112], [-2.085, 3.612, 2.112], [-4.17, 7.223, 2.112], [-6.256, -3.612, 4.666], [-8.341, 0.0, 4.666], [-4.17, 0.0, 4.666], [-6.256, 3.612, 4.666], [0.0, 0.0, 4.666], [-2.085, 3.612, 4.666], [-4.17, 7.223, 4.666], [-8.341, -4.816, 5.5], [-2.085, 6.019, 5.5], [-6.256, -1.204, 5.5], [-8.341, 2.408, 5.5], [-2.085, -1.204, 5.5], [-4.17, 2.408, 5.5], [-6.256, 6.019, 5.5], [-6.287, 5.947, 7.973], [-8.274, -4.774, 8.009], [-8.34, 2.279, 8.03], [-1.914, 6.008, 8.05], [-6.403, -0.975, 8.115], [-4.209, 2.438, 8.195], [-2.169, -1.295, 8.233], [-4.279, 0.026, 9.029], [-6.185, -3.426, 8.572], [-10.334, 3.594, 8.65], [-4.114, 6.948, 8.668], [-2.077, 3.619, 8.887], [-6.374, 3.602, 8.998], [-8.457, 0.098, 9.493], [-7.702, 4.16, 11.152], [-0.798, 0.708, 11.004], [-5.311, -3.098, 11.009], [-2.121, -1.683, 11.078], [-1.052, 3.868, 11.23], [-4.264, 6.567, 11.234], [-1.761, 8.524, 11.237], [-7.19, -4.725, 11.602], [-3.875, -0.076, 11.879], [-7.408, -0.086, 12.31], [-4.451, 3.32, 12.321], [-2.114, 1.93, 12.869], [-6.013, 6.638, 13.12], [-10.145, 3.153, 13.069], [-5.838, -1.875, 13.156], [-2.838, 7.312, 13.291], [-8.928, -2.197, 13.391], [-6.955, 3.718, 13.487], [-5.252, 1.234, 13.52], [-2.82, -1.175, 14.235], [-8.191, 0.801, 14.676], [-7.057, -4.673, 14.553], [-3.902, 4.218, 14.669], [-1.372, 3.344, 15.213], [-5.463, -0.34, 15.444], [-2.369, 8.871, 15.29], [-6.497, 5.27, 15.412], [-7.416, -2.056, 15.427], [-3.383, 1.499, 15.314], [-8.726, 3.412, 15.373], [-4.419, 6.948, 15.289], [-1.8, 6.108, 16.122], [-6.041, 2.476, 16.24], [-0.894, 0.697, 15.856], [-4.834, -2.94, 15.968], [-8.132, -3.546, 17.488], [-3.901, 0.055, 17.504], [-9.154, 1.851, 17.579], [-4.936, 5.455, 17.564], [-2.907, 3.065, 17.533], [-7.109, -0.475, 17.569], [-3.924, 8.51, 17.454], [-8.125, 4.898, 17.515], [-0.789, 0.658, 18.93], [-4.965, -2.936, 18.925], [-1.85, 6.113, 18.98], [-6.023, 2.481, 19.027], [-3.368, 1.55, 19.697], [-7.53, -2.055, 19.687], [-4.458, 7.009, 19.705], [-8.641, 3.378, 19.73], [-1.318, 3.342, 19.676], [-5.468, -0.249, 19.702], [-2.377, 8.809, 19.736], [-6.542, 5.214, 19.713], [-3.906, 4.25, 20.381], [-8.092, 0.661, 20.456], [-2.874, -1.143, 20.313], [-7.062, -4.743, 20.263], [-1.797, 1.817, 21.942], [-5.971, -1.685, 21.925], [-2.872, 7.25, 21.902], [-7.002, 3.675, 21.88], [-4.945, 1.289, 21.859], [-9.135, -2.326, 21.774], [-6.015, 6.713, 21.884], [-10.15, 3.023, 21.958]]}}, {"contact_face": "(112)", "contact_strains_percent": [4.6, 4.4], "area_angstrom2": 105.4, "formula": "Cd48Ni24S58Zr50", "electron_barrier_eV": -0.36, "hole_barrier_eV": 2.52, "interface_energy_J_per_m2": -1.05, "rough_electron_barrier_at_the_opposite_face_eV": 0.22, "depth_of_the_deepest_atom_whose_bonding_differs_from_the_bulks_angstrom": 4.0, "k_mesh": [4, 4, 1], "largest_force_eV_per_angstrom": 0.046, "relaxation_settled": true, "thickest_mixed_layer_angstrom": 2.7, "contact_atoms": 74, "contact_atoms_over_3.6_angstrom_from_the_semiconductors": 41, "structure_from_the_learned_potential": {"lattice_angstrom": [[-2.085, 10.835, 0.0], [-8.341, -7.223, 0.0], [3.911, -1.41, 38.055]], "species": ["Zr", "Zr", "Zr", "Ni", "Ni", "Zr", "Ni", "Ni", "Zr", "Zr", "Zr", "Zr", "S", "S", "Ni", "Ni", "Ni", "Zr", "Ni", "Zr", "Zr", "Zr", "S", "S", "S", "S", "S", "S", "Zr", "Cd", "Cd", "Cd", "Cd", "Cd", "Cd", "S", "S", "S", "S", "S", "S", "S", "Cd", "Cd", "Cd", "Cd", "Cd", "Cd", "Cd", "S", "S", "S", "S", "S", "S", "S", "Cd", "Cd", "Cd", "Cd", "Cd", "Cd", "Cd", "S", "S", "S", "S", "S", "S", "S", "Cd", "Cd", "Cd", "Cd", "Cd", "Cd", "Cd", "S", "S", "S", "S", "S", "S", "S", "Cd", "Cd", "Cd", "Cd", "Cd", "Cd", "Cd", "S", "S", "S", "S", "S", "S", "S", "Cd", "Cd", "Cd", "Cd", "Cd", "Cd", "Cd", "S", "S", "S", "S", "S", "S", "Cd", "Cd", "S", "Cd", "Cd", "Cd", "Cd", "Cd", "Zr", "S", "S", "S", "S", "S", "S", "Zr", "S", "Zr", "S", "Zr", "Zr", "Zr", "Ni", "Zr", "Zr", "Ni", "Ni", "Ni", "Zr", "Zr", "Zr", "Zr", "Zr", "Ni", "Ni", "Zr", "Zr", "Ni", "Ni", "Zr", "Zr", "Zr", "Zr", "Zr", "Zr", "Ni", "Ni", "Zr", "Zr", "Ni", "Ni", "Zr", "Zr", "Zr", "Zr", "Zr", "Zr", "Ni", "Ni", "Zr", "Zr", "Ni", "Ni", "Zr", "Zr", "Zr", "Zr", "Zr", "Zr"], "cartesian_positions_angstrom": [[-5.841, 2.604, -16.289], [-4.724, -2.986, -16.151], [-7.895, -3.613, -16.107], [-8.205, -6.356, -16.129], [-9.183, -0.994, -15.997], [-9.071, 2.018, -15.928], [-4.644, -0.074, -15.985], [-5.64, 5.323, -15.958], [-2.788, 1.84, -15.476], [-3.695, 6.968, -15.173], [-7.894, 4.924, -14.45], [-7.078, -0.131, -14.349], [-2.77, 9.186, -14.338], [-7.122, 2.478, -14.124], [-6.267, -2.678, -14.114], [-4.925, 1.448, -13.9], [-1.381, 7.35, -13.806], [-1.234, 4.716, -13.771], [-6.083, 6.835, -13.77], [-3.679, -1.229, -13.719], [-4.61, 4.199, -13.712], [-0.768, 0.803, -13.617], [-7.601, -4.332, -13.409], [-2.64, 2.646, -13.004], [-3.089, 6.078, -12.726], [-5.923, -1.329, -12.322], [-6.521, 5.153, -12.231], [-2.186, -0.444, -11.796], [-5.885, -3.72, -11.635], [-8.497, 0.153, -11.528], [-4.814, 7.735, -11.467], [-9.545, 3.136, -11.417], [-6.644, 2.524, -11.198], [-4.41, 0.897, -11.27], [-0.937, 4.347, -10.867], [-6.25, -3.628, -9.087], [-4.225, 7.268, -9.012], [-8.39, -0.056, -8.94], [-10.387, 3.559, -8.912], [-6.306, 3.611, -8.836], [-4.227, 0.032, -8.853], [-2.068, 3.596, -8.755], [-2.092, -1.168, -8.076], [-6.293, -1.193, -8.051], [-6.226, 6.017, -8.05], [-2.177, 6.055, -8.029], [-8.33, -4.925, -8.025], [-4.239, 2.428, -8.008], [-8.357, 2.353, -7.996], [-8.341, -4.816, -5.5], [-2.085, 6.019, -5.5], [-6.256, -1.204, -5.5], [-8.341, 2.408, -5.5], [-2.085, -1.204, -5.5], [-4.17, 2.408, -5.5], [-6.256, 6.019, -5.5], [-6.256, -3.612, -4.666], [-8.341, 0.0, -4.666], [-4.17, 0.0, -4.666], [-6.256, 3.612, -4.666], [0.0, 0.0, -4.666], [-2.085, 3.612, -4.666], [-4.17, 7.223, -4.666], [-6.256, -3.612, -2.112], [-8.341, 0.0, -2.112], [-4.17, 0.0, -2.112], [-6.256, 3.612, -2.112], [0.0, 0.0, -2.112], [-2.085, 3.612, -2.112], [-4.17, 7.223, -2.112], [-8.341, -4.816, -1.277], [-2.085, 6.019, -1.277], [-6.256, -1.204, -1.277], [-8.341, 2.408, -1.277], [-2.085, -1.204, -1.277], [-4.17, 2.408, -1.277], [-6.256, 6.019, -1.277], [-8.341, -4.816, 1.277], [-2.085, 6.019, 1.277], [-6.256, -1.204, 1.277], [-8.341, 2.408, 1.277], [-2.085, -1.204, 1.277], [-4.17, 2.408, 1.277], [-6.256, 6.019, 1.277], [-6.256, -3.612, 2.112], [-8.341, 0.0, 2.112], [-4.17, 0.0, 2.112], [-6.256, 3.612, 2.112], [0.0, 0.0, 2.112], [-2.085, 3.612, 2.112], [-4.17, 7.223, 2.112], [-6.256, -3.612, 4.666], [-8.341, 0.0, 4.666], [-4.17, 0.0, 4.666], [-6.256, 3.612, 4.666], [0.0, 0.0, 4.666], [-2.085, 3.612, 4.666], [-4.17, 7.223, 4.666], [-8.341, -4.816, 5.5], [-2.085, 6.019, 5.5], [-6.256, -1.204, 5.5], [-8.341, 2.408, 5.5], [-2.085, -1.204, 5.5], [-4.17, 2.408, 5.5], [-6.256, 6.019, 5.5], [-2.069, -1.24, 8.016], [-6.3, 5.896, 8.042], [-2.119, 6.01, 8.068], [-8.377, 2.444, 8.095], [-8.322, -4.923, 8.111], [-6.303, -1.143, 8.265], [-4.071, 0.132, 8.57], [-6.247, -3.682, 8.72], [-4.171, 2.564, 8.105], [-4.258, 7.186, 8.836], [-1.981, 3.638, 8.879], [-8.542, 0.114, 8.948], [-2.123, 10.765, 9.118], [-6.352, 3.577, 9.108], [-6.226, -0.921, 11.083], [-2.44, 9.13, 11.201], [-4.316, 5.811, 11.174], [-3.613, -0.027, 11.182], [-5.231, -3.324, 11.283], [-6.183, 1.764, 11.285], [-1.441, 2.783, 11.411], [-3.996, 3.297, 11.657], [-8.784, -1.075, 11.502], [-4.908, 8.441, 11.71], [-8.078, 4.305, 11.789], [-8.5, 1.354, 12.395], [-7.37, -4.273, 12.461], [-6.137, 5.71, 13.078], [-6.479, 3.022, 13.171], [-1.921, 0.792, 13.127], [-2.747, 6.23, 13.168], [-5.401, -2.391, 13.272], [-1.62, 3.841, 13.321], [-2.726, 9.32, 13.358], [-5.044, 0.47, 13.375], [-7.84, -1.451, 13.972], [-9.055, 3.928, 14.129], [-4.063, 3.384, 14.617], [-2.996, -2.101, 14.677], [-1.892, 5.213, 15.409], [-0.944, -0.192, 15.458], [-0.596, 2.628, 15.405], [-1.629, 8.06, 15.437], [-6.647, 4.346, 15.39], [-5.604, -1.116, 15.475], [-6.985, 1.498, 15.456], [-5.876, -4.022, 15.424], [-3.481, 0.695, 16.095], [-4.525, 6.071, 16.039], [-8.982, 3.852, 16.99], [-7.924, -1.544, 16.972], [-6.874, 5.695, 17.613], [-5.855, 0.235, 17.632], [-5.563, 3.142, 17.597], [-4.512, -2.299, 17.648], [-1.217, 1.186, 17.623], [-2.212, 6.576, 17.63], [-3.594, 9.103, 17.621], [-2.548, 3.736, 17.587], [-8.447, 1.157, 18.387], [-7.4, -4.248, 18.343], [-3.619, 0.725, 19.093], [-4.566, 6.16, 19.049], [-1.437, 2.606, 19.715], [-2.469, 7.982, 19.801], [-2.172, 10.79, 19.711], [-1.074, 5.39, 19.814], [-6.159, 1.571, 19.842], [-5.048, -3.771, 19.835], [-6.416, -1.253, 19.891], [-7.494, 4.165, 19.8], [-2.994, -1.957, 20.586], [-4.072, 3.48, 20.506], [-8.504, 1.26, 21.449], [-7.41, -4.183, 21.301]]}, "structure_relaxed_in_r2scan": {"lattice_angstrom": [[-2.085, 10.835, 0.0], [-8.341, -7.223, 0.0], [3.85, -1.261, 37.951]], "species": ["Zr", "Zr", "Zr", "Ni", "Ni", "Zr", "Ni", "Ni", "Zr", "Zr", "Zr", "Zr", "S", "S", "Ni", "Ni", "Ni", "Zr", "Ni", "Zr", "Zr", "Zr", "S", "S", "S", "S", "S", "S", "Zr", "Cd", "Cd", "Cd", "Cd", "Cd", "Cd", "S", "S", "S", "S", "S", "S", "S", "Cd", "Cd", "Cd", "Cd", "Cd", "Cd", "Cd", "S", "S", "S", "S", "S", "S", "S", "Cd", "Cd", "Cd", "Cd", "Cd", "Cd", "Cd", "S", "S", "S", "S", "S", "S", "S", "Cd", "Cd", "Cd", "Cd", "Cd", "Cd", "Cd", "S", "S", "S", "S", "S", "S", "S", "Cd", "Cd", "Cd", "Cd", "Cd", "Cd", "Cd", "S", "S", "S", "S", "S", "S", "S", "Cd", "Cd", "Cd", "Cd", "Cd", "Cd", "Cd", "S", "S", "S", "S", "S", "S", "Cd", "Cd", "S", "Cd", "Cd", "Cd", "Cd", "Cd", "Zr", "S", "S", "S", "S", "S", "S", "Zr", "S", "Zr", "S", "Zr", "Zr", "Zr", "Ni", "Zr", "Zr", "Ni", "Ni", "Ni", "Zr", "Zr", "Zr", "Zr", "Zr", "Ni", "Ni", "Zr", "Zr", "Ni", "Ni", "Zr", "Zr", "Zr", "Zr", "Zr", "Zr", "Ni", "Ni", "Zr", "Zr", "Ni", "Ni", "Zr", "Zr", "Zr", "Zr", "Zr", "Zr", "Ni", "Ni", "Zr", "Zr", "Ni", "Ni", "Zr", "Zr", "Zr", "Zr", "Zr", "Zr"], "cartesian_positions_angstrom": [[-5.842, 2.564, -16.294], [-4.707, -3.009, -16.187], [-7.836, -3.628, -16.12], [-8.192, -6.408, -16.149], [-9.16, -1.019, -16.016], [-9.036, 1.997, -15.913], [-4.622, -0.099, -15.962], [-5.613, 5.318, -16.011], [-2.845, 1.832, -15.578], [-3.665, 7.005, -15.216], [-7.893, 4.895, -14.395], [-7.098, -0.133, -14.409], [-2.755, 9.232, -14.378], [-7.048, 2.463, -14.105], [-6.274, -2.652, -14.175], [-4.891, 1.552, -13.819], [-1.375, 7.326, -13.855], [-1.314, 4.658, -13.821], [-6.128, 6.895, -13.809], [-3.746, -1.24, -13.734], [-4.641, 4.278, -13.807], [-0.83, 0.854, -13.688], [-7.626, -4.29, -13.445], [-2.798, 2.582, -13.092], [-3.093, 6.131, -12.759], [-5.986, -1.321, -12.336], [-6.475, 5.176, -12.2], [-2.181, -0.436, -11.827], [-5.886, -3.728, -11.689], [-8.507, 0.228, -11.553], [-4.843, 7.731, -11.474], [-9.473, 3.152, -11.582], [-6.597, 2.532, -11.176], [-4.428, 0.785, -11.225], [-0.921, 4.442, -10.881], [-6.25, -3.638, -9.104], [-4.221, 7.275, -8.998], [-8.403, -0.066, -8.928], [-10.357, 3.571, -8.97], [-6.282, 3.613, -8.783], [-4.21, -0.006, -8.776], [-2.068, 3.591, -8.764], [-2.033, -1.158, -8.094], [-6.309, -1.225, -8.068], [-6.243, 6.036, -8.065], [-2.185, 6.039, -8.038], [-8.325, -4.923, -8.051], [-4.215, 2.41, -8.021], [-8.36, 2.357, -8.022], [-8.341, -4.816, -5.5], [-2.085, 6.019, -5.5], [-6.256, -1.204, -5.5], [-8.341, 2.408, -5.5], [-2.085, -1.204, -5.5], [-4.17, 2.408, -5.5], [-6.256, 6.019, -5.5], [-6.256, -3.612, -4.666], [-8.341, 0.0, -4.666], [-4.17, 0.0, -4.666], [-6.256, 3.612, -4.666], [0.0, 0.0, -4.666], [-2.085, 3.612, -4.666], [-4.17, 7.223, -4.666], [-6.256, -3.612, -2.112], [-8.341, 0.0, -2.112], [-4.17, 0.0, -2.112], [-6.256, 3.612, -2.112], [0.0, 0.0, -2.112], [-2.085, 3.612, -2.112], [-4.17, 7.223, -2.112], [-8.341, -4.816, -1.277], [-2.085, 6.019, -1.277], [-6.256, -1.204, -1.277], [-8.341, 2.408, -1.277], [-2.085, -1.204, -1.277], [-4.17, 2.408, -1.277], [-6.256, 6.019, -1.277], [-8.341, -4.816, 1.277], [-2.085, 6.019, 1.277], [-6.256, -1.204, 1.277], [-8.341, 2.408, 1.277], [-2.085, -1.204, 1.277], [-4.17, 2.408, 1.277], [-6.256, 6.019, 1.277], [-6.256, -3.612, 2.112], [-8.341, 0.0, 2.112], [-4.17, 0.0, 2.112], [-6.256, 3.612, 2.112], [0.0, 0.0, 2.112], [-2.085, 3.612, 2.112], [-4.17, 7.223, 2.112], [-6.256, -3.612, 4.666], [-8.341, 0.0, 4.666], [-4.17, 0.0, 4.666], [-6.256, 3.612, 4.666], [0.0, 0.0, 4.666], [-2.085, 3.612, 4.666], [-4.17, 7.223, 4.666], [-8.341, -4.816, 5.5], [-2.085, 6.019, 5.5], [-6.256, -1.204, 5.5], [-8.341, 2.408, 5.5], [-2.085, -1.204, 5.5], [-4.17, 2.408, 5.5], [-6.256, 6.019, 5.5], [-2.051, -1.285, 7.995], [-6.285, 5.878, 8.024], [-2.075, 5.98, 8.052], [-8.335, 2.433, 8.084], [-8.314, -4.929, 8.09], [-6.285, -1.174, 8.254], [-4.057, 0.083, 8.584], [-6.228, -3.7, 8.785], [-4.144, 2.512, 8.065], [-4.218, 7.136, 8.857], [-1.986, 3.607, 8.931], [-8.499, 0.1, 8.988], [-2.098, 10.753, 9.096], [-6.296, 3.555, 9.168], [-6.202, -0.951, 11.162], [-2.477, 9.24, 11.198], [-4.299, 5.799, 11.219], [-3.637, -0.04, 11.187], [-5.214, -3.368, 11.3], [-6.192, 1.741, 11.349], [-1.467, 2.745, 11.454], [-4.025, 3.291, 11.702], [-8.82, -1.09, 11.536], [-4.917, 8.449, 11.702], [-8.132, 4.287, 11.835], [-8.55, 1.338, 12.398], [-7.373, -4.287, 12.459], [-6.184, 5.706, 13.082], [-6.466, 3.0, 13.234], [-1.892, 0.684, 13.092], [-2.735, 6.24, 13.194], [-5.394, -2.407, 13.305], [-1.675, 3.858, 13.331], [-2.74, 9.229, 13.401], [-5.038, 0.423, 13.416], [-7.835, -1.473, 14.005], [-9.06, 3.899, 14.152], [-4.06, 3.349, 14.642], [-2.999, -2.169, 14.687], [-1.891, 5.168, 15.44], [-0.94, -0.215, 15.46], [-0.594, 2.615, 15.394], [-1.611, 8.06, 15.449], [-6.632, 4.32, 15.399], [-5.622, -1.154, 15.486], [-7.023, 1.478, 15.45], [-5.893, -4.036, 15.41], [-3.474, 0.66, 16.085], [-4.538, 6.026, 16.031], [-8.969, 3.848, 16.958], [-7.944, -1.535, 16.962], [-6.882, 5.706, 17.563], [-5.851, 0.281, 17.577], [-5.562, 3.131, 17.569], [-4.505, -2.27, 17.607], [-1.243, 1.218, 17.553], [-2.244, 6.599, 17.589], [-3.639, 9.121, 17.578], [-2.583, 3.736, 17.557], [-8.431, 1.174, 18.325], [-7.409, -4.223, 18.262], [-3.636, 0.793, 19.034], [-4.599, 6.207, 18.982], [-1.415, 2.712, 19.627], [-2.464, 8.082, 19.708], [-2.185, 10.893, 19.583], [-1.081, 5.491, 19.733], [-6.171, 1.649, 19.756], [-5.096, -3.698, 19.744], [-6.426, -1.149, 19.808], [-7.518, 4.254, 19.708], [-2.979, -1.874, 20.486], [-4.112, 3.57, 20.416], [-8.563, 1.389, 21.32], [-7.426, -4.028, 21.202]]}}], "notes_on_the_results": {"notes": ["in cells 1, 2 and 3 the two interfaces together are rich in the semiconductor's anions, as the search could choose among a face's endings and add atoms; a real contact with fewer to draw on could have another barrier", "the chemical potentials given are in the middle of the range that the two crystals allow; the search could add or remove atoms at those, as if from a reservoir, and the interface energy includes what that gained; had the two crystals been their only source, with pure elements left over, the same cells would give about −0.4 J/m², or less if those elements reacted in turn", "at electron barriers under 0.18 eV the Fermi level is inside r²SCAN's own conduction band, whose electrons may hold the barrier up", "in all of its cells the two crystals have mixed, so the interface isn't abrupt: the barrier there is that of the mixed layer found, and not of the contact's own crystal and face, and the interface energy includes the heat of that reaction, as far as this thin cell and short search let it go", "the calculated gap is 0.2 to 0.4 eV narrower than the measured one"]}, "run_times": ["structure search with the learned potential PET-MAD, 3 runs (158 to 190 atoms): 860 to 1,477 s each on 16 vCPUs (AMD EPYC).", "r²SCAN relaxation in our DFT code, 3 runs (158 to 190 atoms): 264 to 834 s each on 16 vCPUs (AMD EPYC, Intel Xeon).", "r²SCAN single point in our DFT code (158 atoms): 459 s on 60 vCPUs (AMD EPYC).", "r²SCAN single point in our DFT code, 2 runs (180 to 190 atoms): 317 to 414 s each on 60 vCPUs (AMD EPYC)."]}